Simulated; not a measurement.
{"formula": "Zr2ON2", "space_group": "P1", "property": "refractive index and optical absorption", "method": {"name": "r²SCAN by independent particles, moved to HSE06's gap, without excitons, local fields, phonons or spin–orbit coupling", "program": "dft", "known_error": "In our tests on 54 crystals with direct gaps over 1.2 eV, it missed the refractive index measured below the gap by 3% on average, while Abbe numbers were about a quarter too high, and absorption near the edge was often only half the measured."}, "notes": ["The onsets share the error of HSE06's gap. In our tests on 150 semiconductors to which it gave 1 to 4 eV, HSE06 missed the measured gap by 0.3 eV on average, and was up to about 1 eV too narrow in ionic ones.", "The remaining notes are on the crystal's structure and ground state.", "The gap in r²SCAN is typically 20 to 30% too narrow, by our tests."], "values": {"refractive_index_at_long_wavelengths": 2.57, "electronic_permittivity": 6.59, "refractive_index_at_589_nm": 2.7, "refractive_index_at_589_nm_by_polarisation": {"at 46° from c": 2.67, "at 45° from a": 2.7, "at 55° from c": 2.72}, "birefringence_at_long_wavelengths": 0.042, "birefringence_at_589_nm": 0.054, "abbe_number": 16, "onset_of_direct_absorption_at_1_per_μm_eV": 3.3, "onset_above_band_gap_eV": 0.47, "onset_of_direct_absorption_at_10_per_μm_eV": 3.89, "direct_absorption_at_589_nm_per_μm": 0, "efficiency_of_an_ideal_solar_cell_0.5_μm_thick_by_direct_absorption_percent": 2.4}, "structure": {"cell": {"a": 8.777, "b": 8.786, "c": 8.788, "alpha": 109.71, "beta": 109.34, "gamma": 109.31}, "sites": [["Zr", "1a", 0, 0, 0], ["Zr", "1a", 0.004, 0.5099, 0.4992], ["Zr", "1a", 0.0351, 0.2796, 0.8207], ["Zr", "1a", 0.2225, 0.2493, 0.5355], ["Zr", "1a", 0.2473, 0.0359, 0.7747], ["Zr", "1a", 0.2605, 0.5412, 0.2873], ["Zr", "1a", 0.2934, 0.8271, 0.0347], ["Zr", "1a", 0.4725, 0.7924, 0.7537], ["Zr", "1a", 0.5028, 0.5677, 0.0658], ["Zr", "1a", 0.5109, 0.0701, 0.5654], ["Zr", "1a", 0.5504, 0.2949, 0.3203], ["Zr", "1a", 0.7196, 0.7535, 0.5402], ["Zr", "1a", 0.7482, 0.0362, 0.2739], ["Zr", "1a", 0.7692, 0.5461, 0.7876], ["Zr", "1a", 0.8046, 0.3288, 0.043], ["Zr", "1a", 0.9827, 0.7977, 0.2549], ["O", "1a", 0.2481, 0.5767, 0.0516], ["O", "1a", 0.2707, 0.5037, 0.5233], ["O", "1a", 0.2894, 0.0822, 0.0554], ["O", "1a", 0.4822, 0.3186, 0.5484], ["O", "1a", 0.5314, 0.0742, 0.8361], ["O", "1a", 0.7137, 0.5313, 0.0163], ["O", "1a", 0.7709, 0.8107, 0.3301], ["O", "1a", 0.9903, 0.2842, 0.5591], ["N", "1a", 0.0227, 0.2704, 0.0589], ["N", "1a", 0.0301, 0.5844, 0.2988], ["N", "1a", 0.0311, 0.7632, 0.0247], ["N", "1a", 0.2155, 0.769, 0.7521], ["N", "1a", 0.2292, 0.9983, 0.5159], ["N", "1a", 0.3027, 0.3142, 0.8199], ["N", "1a", 0.4821, 0.4921, 0.2687], ["N", "1a", 0.4941, 0.8111, 0.5163], ["N", "1a", 0.5171, 0.032, 0.3188], ["N", "1a", 0.5308, 0.7978, 0.016], ["N", "1a", 0.7239, 0.777, 0.799], ["N", "1a", 0.7433, 0.262, 0.2359], ["N", "1a", 0.7876, 0.2981, 0.7713], ["N", "1a", 0.7993, 0.5456, 0.5578], ["N", "1a", 0.9843, 0.0045, 0.7354], ["N", "1a", 0.9974, 0.0536, 0.2566]], "relaxed_in": "r²SCAN", "starting_structure": "a calculated one from the Materials Project"}, "ground_state": {"method": "r²SCAN", "program": "dft", "energy_above_hull_meV_per_atom": 0, "magnetic_order": "none"}, "notes_on_the_results": {"notes": ["Every transition is moved up by 0.72 eV, which makes the least direct gap 2.93 eV, as in HSE06. The band gap in HSE06 is 2.82 eV, and without phonons nothing is absorbed between the two.", "The transition across r²SCAN's least direct gap, at Γ, is forbidden or nearly so: its Kane energy 2|p|²/m is under 0.01 eV. The first transition at that point whose mean Kane energy is 1 eV or more lies 1.21 eV higher.", "Direct absorption that is under 1 per μm, but can still matter in a thick piece, begins at the least direct gap of 2.93 eV.", "Some polarisation reaches 1 per μm at 3.24 eV, and at 3.52 eV all of them do, a spread of 0.28 eV. The first polarisation lies nearly perpendicular to the ab plane and the last at 48° from b, 88° apart.", "Up to 10 eV, the mean ε₂, smoothed by 0.1 eV, has a peak of 8.2 at 4.9 eV.", "Sunlight (AM1.5G) offers 2.9 mA/cm² above the band gap of 2.82 eV, of which a film 500 nm thick on a mirror, with no reflection at its front, absorbs 1.0 by direct transitions. With only the radiative loss of a perfect absorber with that gap, a film's efficiency would be 2.4%."]}, "run_times": {"this_property": ["HSE06 single point with band energies (40 atoms, 3×3×3 k-mesh, bands at 9 k-points): 80 s on 32 vCPUs (AMD EPYC).", "r²SCAN single point with independent-particle optics (40 atoms, 48 k-points, 354 bands, k·p interpolation between the k-points): 1.8 min on 16 vCPUs (AMD EPYC).", "r²SCAN single point with independent-particle optics (40 atoms, 48 k-points, 1 k-point for the optics, 136 empty bands): 59 s on 16 vCPUs (AMD EPYC).", "Together these used 88 vCPU-minutes."]}}